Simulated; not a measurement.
{"formula": "AgHfVO5", "space_group": "C2/c", "property": "phonon spectrum", "method": {"name": "harmonic phonons by finite displacements in r²SCAN", "program": "Our DFT code for the forces and phonopy 4.13 for the interpolation, with our own scripts for the force constants and sums", "known_error": "In our tests of r²SCAN, 11 of 136 crystals with a measured structure had an imaginary mode, and in 7 crystals whose lowest mode was at 20i to 73i cm⁻¹, VASP's lay within 9 cm⁻¹ of it."}, "notes": ["The force constants are from frozen waves at 6 distinct wavevectors, on a superlattice that is at least 11 Å across.", "The LO–TO splitting is from Born charges and ε∞ found by perturbation theory in our DFT code with r²SCAN.", "The zone's boundary is listed only where a wave doubles the cell.", "The dispersion's lines are in the reciprocal axes of the conventional cell, and run from Γ up to the wave that doubles the primitive cell. A point with * is interpolated, which is least sure for the lowest branches, and can make a real mode imaginary. At ζ = 0 the longitudinal modes have their shift for that direction.", "A negative frequency is an imaginary one.", "Wavevectors q are in the reciprocal axes of the conventional cell. After ≡ comes the shortest equivalent one.", "The values leave out spin–orbit coupling.", "The remaining notes are on the crystal's structure and ground state.", "r²SCAN puts Cu's and Ag's filled d levels too high, so such a compound's gap is typically 0.8 to 1.5 eV too narrow, and can close."], "caution": "Some of these results are doubtful; see the notes after them.", "values": {"has_imaginary_modes": true, "most_imaginary_frequency_cm-1": -48, "most_imaginary_at": "Γ", "highest_frequency_cm-1": 952, "optical_frequencies_at_gamma_cm-1": [-48, -6, 39, 43, 46, 75, 75, 99, 111, 121, 130, 139, 155, 177, 182, 194, 198, 210, 230, 231, 254, 258, 296, 320, 325, 354, 364, 368, 371, 383, 386, 413, 417, 433, 465, 489, 700, 767, 775, 780, 781, 789, 883, 912, 926], "frequencies_at_zone_boundary_cm-1": {"q = (1/2, 1/2, 1/2)": [-39, 21, 27, 42, 45, 56, 65, 80, 87, 92, 104, 131, 133, 153, 154, 167, 184, 185, 193, 197, 218, 230, 237, 249, 265, 268, 311, 325, 354, 362, 371, 382, 397, 405, 407, 419, 424, 436, 627, 656, 768, 785, 788, 794, 842, 888, 917, 952], "q = (1, 0, 0) ≡ (0, 1, 0)": [-9, 13, 35, 44, 53, 58, 67, 80, 96, 101, 115, 118, 136, 137, 156, 182, 194, 198, 199, 202, 206, 216, 235, 254, 259, 289, 303, 311, 352, 367, 373, 376, 379, 388, 410, 424, 445, 454, 491, 693, 765, 784, 798, 809, 879, 892, 914, 934], "q = (1/2, 1/2, 0)": [-7, 25, 30, 44, 52, 53, 56, 70, 72, 93, 114, 115, 126, 136, 145, 169, 179, 186, 193, 194, 215, 223, 248, 262, 263, 282, 301, 332, 349, 360, 378, 382, 386, 397, 413, 426, 432, 463, 490, 706, 770, 778, 785, 790, 862, 889, 914, 952], "q = (1, 0, 1/2) ≡ (0, 1, 1/2)": [12, 12, 42, 42, 62, 62, 83, 83, 114, 114, 121, 121, 149, 149, 161, 161, 178, 178, 199, 199, 221, 221, 248, 248, 270, 270, 312, 312, 352, 352, 370, 370, 400, 400, 413, 413, 431, 431, 627, 627, 772, 772, 806, 806, 886, 886, 923, 923], "q = (0, 0, 1/2)": [13, 13, 39, 39, 50, 50, 58, 58, 75, 75, 112, 112, 128, 128, 166, 166, 178, 178, 188, 188, 220, 220, 254, 254, 277, 277, 327, 327, 348, 348, 376, 376, 397, 397, 421, 421, 429, 429, 652, 652, 773, 773, 784, 784, 886, 886, 924, 924]}, "dispersion_cm-1": {"(ζ, 0, 0)": {"ζ = 0": [-48, 0, 0, 0, 28, 39, 44, 46, 75, 75, 99, 111, 121, 130, 139, 155, 182, 194, 199, 210, 230, 231, 233, 254, 296, 312, 320, 325, 358, 364, 368, 371, 386, 390, 413, 417, 433, 465, 489, 700, 774, 775, 781, 789, 883, 912, 914, 926], "ζ = 1/2*": [-16, 8, 31, 44, 45, 49, 63, 80, 85, 89, 107, 123, 132, 139, 140, 155, 180, 191, 200, 206, 218, 232, 232, 257, 274, 275, 303, 332, 356, 358, 372, 374, 387, 391, 411, 421, 435, 460, 489, 707, 775, 778, 787, 790, 870, 892, 922, 932], "ζ = 1": [-9, 13, 35, 44, 53, 58, 67, 80, 96, 101, 115, 118, 136, 137, 156, 182, 194, 198, 199, 202, 206, 216, 235, 254, 259, 289, 303, 311, 352, 367, 373, 376, 379, 388, 410, 424, 445, 454, 491, 693, 765, 784, 798, 809, 879, 892, 914, 934]}, "(0, ζ, 0)": {"ζ = 0": [-48, -6, 0, 0, 0, 39, 43, 46, 75, 77, 99, 111, 123, 130, 139, 155, 177, 194, 195, 199, 222, 230, 249, 254, 258, 296, 320, 336, 354, 366, 368, 383, 386, 409, 413, 433, 438, 465, 489, 700, 767, 780, 781, 789, 877, 912, 920, 926], "ζ = 1/2*": [-33, 13, 23, 34, 43, 56, 61, 77, 87, 89, 107, 113, 127, 134, 157, 162, 175, 180, 198, 199, 212, 235, 244, 247, 270, 292, 309, 317, 359, 361, 368, 378, 399, 402, 414, 415, 438, 463, 491, 695, 763, 780, 793, 799, 872, 898, 921, 937], "ζ = 1": [-9, 13, 35, 44, 53, 58, 67, 80, 96, 101, 115, 118, 136, 137, 156, 182, 194, 198, 199, 202, 206, 216, 235, 254, 259, 289, 303, 311, 352, 367, 373, 376, 379, 388, 410, 424, 445, 454, 491, 693, 765, 784, 798, 809, 879, 892, 914, 934]}, "(0, 0, ζ)": {"ζ = 0": [-48, 0, 0, 0, 20, 39, 44, 46, 75, 75, 99, 111, 121, 132, 149, 155, 182, 193, 199, 210, 230, 231, 231, 254, 259, 296, 320, 325, 358, 364, 368, 371, 384, 386, 413, 417, 433, 465, 582, 700, 768, 775, 781, 789, 883, 899, 912, 926], "ζ = 1/4*": [-36, 18, 25, 38, 41, 43, 47, 55, 76, 77, 104, 112, 123, 134, 145, 164, 178, 188, 193, 203, 221, 226, 249, 254, 262, 291, 321, 326, 354, 358, 368, 379, 385, 393, 414, 418, 429, 453, 606, 688, 770, 775, 782, 788, 884, 892, 919, 926], "ζ = 1/2": [13, 13, 39, 39, 50, 50, 58, 58, 75, 75, 112, 112, 128, 128, 166, 166, 178, 178, 188, 188, 220, 220, 254, 254, 277, 277, 327, 327, 348, 348, 376, 376, 397, 397, 421, 421, 429, 429, 652, 652, 773, 773, 784, 784, 886, 886, 924, 924]}}, "density_of_states": {"bin_width_cm-1": 50, "percent_of_modes": [9, 10, 9, 10, 8, 6, 4, 11, 8, 1, 1, 1, 1, 2, 0, 8, 1, 4, 4, 0], "percent_imaginary": 1.3}, "mean_frequency_cm-1": null, "zero_point_energy_meV_per_atom": null, "vibrational_entropy_J_per_K_mol_atoms": null, "isochoric_heat_capacity_J_per_K_mol_atoms": null}, "structure": {"cell": {"a": 7.378, "b": 8.883, "c": 7.685, "beta": 115.1}, "sites": [["Ag", "4e", 0, 0.3214, 0.25], ["Hf", "4a", 0, 0, 0], ["V", "4e", 0, 0.6659, 0.25], ["O", "4e", 0, 0.0713, 0.25], ["O", "8f", 0.0748, 0.2202, 0.6141], ["O", "8f", 0.1947, 0.4461, 0.8965]], "relaxed_in": "r²SCAN", "starting_structure": "a calculated one from the Alexandria database"}, "ground_state": {"method": "r²SCAN", "program": "our DFT code", "energy_above_hull_meV_per_atom": 33, "magnetic_order": "none"}, "notes_on_the_results": {"notes": ["There are imaginary modes at 4 of the 6 wavevectors that were calculated. The lowest calculated mode is 48i cm⁻¹ at Γ. It has 67% of its kinetic energy on O, 21% on Ag and 12% on V. O moves furthest. So the crystal would distort at 0 K, unless zero-point motion prevents it. Heat can make such a structure stable, which harmonic phonons can't show.", "The optical frequencies at Γ are without the shift of the longitudinal modes, which takes none above the highest.", "The sums over the modes don't count as values, since they need every mode to be real. With every imaginary mode, which is 1.3% of all, taken as a real one of the same size, the sums over the zone give a mean frequency of 337 cm⁻¹, a zero-point energy of 62.7 meV per atom, and at 298 K an entropy of 26.8 and a heat capacity of 19.3 J/(K·mol of atoms). The lowest gap in the spectrum runs from 336 to 346 cm⁻¹."]}, "run_times": {"this_property": ["Our DFT code, r²SCAN single point (16 atoms, 128 k-points): 31 s on 4 vCPUs (Intel Xeon).", "Our DFT code, r²SCAN single point, 122 runs: from 8 s (16 atoms, 128 k-points) to 85 s (32 atoms, 64 k-points) on 16 vCPUs, summing to 83 min.", "Our DFT code, r²SCAN DFPT permittivity and Born charges with their ground state (16 atoms, 84 k-points, further k-points of its own for the field's response): 26 s on 16 vCPUs (Intel Xeon).", "phonopy, phonon spectrum and thermal properties from given force constants (16 atoms): 14 s on 4 vCPUs (Intel Xeon).", "phonopy, phonon density of states from given force constants (16 atoms): 5 s on 4 vCPUs (Intel Xeon).", "phonopy, phonon dispersion from given force constants (16 atoms): 1 s on 4 vCPUs (Intel Xeon).", "Together these used 22 vCPU-hours."]}}